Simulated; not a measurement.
{"what": "the O 1s and Hf 4f XPS lines at a defect", "defect": "interstitial H", "place": "0.6 Å into the Si from interface 1, the upper (001) face of Si under HfO₂", "stack": "HfO₂ on Si(001)", "model": "The clean cell has 237 atoms and is 10.9 × 10.9 Å in the plane. It repeats 17 Å of Si and 14 Å of amorphous HfO₂, with no vacuum. The cell is a periodic stack of 17 Å of Si(001), at its own r²SCAN lattice in the plane, and 14 Å of amorphous HfO₂, of about 10.0 g/cm³. The channel's two faces have 24 Si–O and 4 Si–H bonds, and 2 Si–Si between their own atoms. The film has just enough oxygen to close every shell. The learned potentials NEP89 and PET-MAD melted the film and cooled it over about 160 ps, with restraints that kept the faces' chosen bonds, the layers and a small dipole, and kept it from crystallising. It was chosen from several such quenches for a clean gap and a weak field in the channel, in r²SCAN. r²SCAN made and undid 24 defects in it, to let it settle, and relaxed its atoms and its period. A real interface has many local structures, and this is only one model.", "method": "XPS binding energies by ΔSCF in VASP 6.6.1, with plane waves to 420 eV and PAW potentials, in the screened hybrid HSE06, the meta-GGA r²SCAN and the GGA PBEsol, each self-consistent. A binding energy is the total energy with one core electron taken from one atom, less the ground state's, with the atoms held. The valence electrons relax about the hole. The hole is spherical and has no spin, and the other core electrons are frozen, so there are no multiplets, spin–orbit splittings, satellites or widths. The structures were relaxed beforehand in our DFT code's HSE06. The runs have the one k-point (¼, ¼, ¼). The electron leaves the cell, and the hole's periodic images are removed by this study's own solution of Komsa and Pasquarello's model, with the layers' calculated optical permittivities. That leaves a lone hole at its nearest interface, with the thick layer on each side going on for ever, and with any layer of under 8.5 Å between them as it is. No layer has free carriers. The defect has the lowest form that a search found near its site, from starts that were built by rule or proposed by learned potentials. It's named as it was built, and its bonds show what it became. Only a few of the added and near atoms have a hole. Most near ones were picked for a bond to an added atom or for the largest change of their potential in our DFT code, so they aren't typical. Each charge has the spin that a search for lower electronic states found in our DFT code, and keeps it with the hole. Of the charges that stayed at the defect, those given are up to three that HSE06 has lowest as the Fermi level crosses the gap of Si, with the one at its top, and the neutral one of a bare O vacancy. None under −4 was tried, and those over +4 only for some impurities and added protons. The defect's own images are removed by that model too, with static permittivities, and its cell is lined up with the clean stack at the far atoms. The PAW files are H, Hf_sv_GW, O and Si_GW. VASP's warning from BRMIX comes once, as a charged cell's run starts from neutral atoms' densities, and is harmless there. Where mixing didn't settle, a run went on by direct minimisation, and any error from FEXCP is that first try's.", "known_errors": "Against measurements, this study's HSE06 values (r²SCAN's at metals) were off on average by 0.32 eV (28.4%) in 55 shifts of atoms at interfaces or defects (with the right sign in 50 of the 51 of 0.3 eV or more), 0.33 eV (12.1%) in 16 shifts between layers (with the right sign in 16 of the 16 of 0.3 eV or more) and 0.42 eV (42% of a typical shift of 1 eV) in 38 lines counted from another element's or from a metal's Fermi level. Our marks are 25% with nine right signs in ten for each of the first two groups, and 0.5 eV for the third. By those, the first misses. Without GeO₂'s values, whose miss led us to change Ge's PAW file, the first group was 0.29 eV (26.6%) off, and the first misses. 49 more measured values have no calculated one. A measured peak's assignment to a bonding is itself often inferred, and some were measured on another shell, as Ga's and Ge's 3d. Of the shifts in the first two groups, O's 12 were 0.50 eV (32.1%) off. As a test of the frozen core, HSE06's shifts between gas molecules were set against all-electron ΔSCF in PySCF: O 1s was, on average over 15 shifts, 0.02 eV (1%) off; Hf 4f was, on average over 3 shifts, 0.29 eV (21%) too large. In r²SCAN, a cell of twice the area moved six shifts in three clean stacks by up to 0.04 eV (4% of a shift of 1 eV), and a 4 × 4 mesh of k-points by up to 0.01. A shift between two layers includes this model's interface dipole. Its error can only be judged from the band offsets, which have the functional's own error too. In our DFT code's HSE06 its barrier for holes from Si into amorphous HfO₂, as a mean over its interfaces, is 0.20 eV (8%) under the median of 6 laboratories' measurements, which span 0.6 eV. Over this study's defects the size checks average 0.02, 0.03 and 0.07 eV at charges 0, ±1 and ±2 (about 9, 3 and 6% of the initial-state changes), though far-reaching forms have none. At ±3 and ±4, where few have one, the correction for the defect's images averages 0.4 eV (25%). No higher charge has one, so those are the least sure. ", "notes": ["A hole and its periodic images can pull an empty level under the filled ones, and the lowest state then has electrons in that level, which sudden photoemission need not put there. Where that happened or was likely, or the run didn't settle, the value is instead that of the state which direct minimisation reaches from the ground state's orbitals, with no empty bands, of which VASP warns. That is so in r²SCAN and PBEsol for Hf215 in the clean stack and Hf235 in the clean stack, and in r²SCAN for Hf138 in charge +1.", "No value is given where the hole pulls an empty level under the filled ones, and draws electrons into it, which sudden photoemission need not do. That is so in PBEsol for Hf138 in charge +1."], "conventions": "A shift is positive where the binding energy is higher, and counts from a layer's mean line in the clean stack: O 1s and Hf 4f from that of the amorphous HfO₂. A mean line is that of the layer's regular inner atoms, with their mean initial state and the mean screening of up to three of them. A shift's initial-state part is that of the core's Kohn–Sham level in the ground state, and its final-state part is the rest, which comes from how the hole is screened. Each binding energy is calculated as a difference from the same line in a gas, and put on an absolute scale by the measured O 1s at 539.9 eV in H₂O (as given in Huang, J. Chem. Theory Comput., 20, 7990, 2024). A shift uses no measured value. The valence edge of Si is its bulk's, at the layer's middle in the clean stack, in each functional's own bands, and a crystal's includes spin–orbit coupling. Its distance from this cell's last filled level is our DFT code's, with r²SCAN's for PBEsol. A measurement from the Fermi level is higher by that level's height over the edge. An IAO charge is an atom's charge in our DFT code's intrinsic atomic orbitals, in HSE06, without the hole. Atoms keep their numbers in the clean stack. A depth counts from the plane that divides two layers, which an interface's own atoms can lie on either side of. Interface 1 is the upper (001) face of Si under HfO₂. Interface 2 is the lower (001) face of Si under HfO₂. Added atoms follow the last. A change is an atom's binding energy with the defect, less its own in the clean stack. Places in Å count from the defect's centre, with z across the layers. A size check is what a cell of twice the area, relaxed again, would add to a line's initial-state part, going by the potential at that atom in our DFT code's HSE06. The values don't include it.", "mean_lines_of_the_clean_stack": [{"line": "Hf 4f", "layer": "amorphous HfO₂", "inner_atoms": 27, "of_which_a_hole_counts_in_the_mean": 3, "shift_eV": "the zero", "Hf 4f binding energy from the valence edge of Si, less that of gaseous HfF₄ from the vacuum, eV": {"HSE06": -9.03, "r²SCAN": -8.69, "PBEsol": -8.5}, "standard_deviation_of_their_initial_state_shifts_in_PBEsol_eV": 0.25, "slope_of_the_layer's_initial_state_shifts_along_z_in_PBEsol_eV_per_nm": 0.28, "part of the line that is screening by the other layers, in the continuum model, eV": -0.06}, {"line": "O 1s", "layer": "amorphous HfO₂", "inner_atoms": 57, "of_which_a_hole_counts_in_the_mean": 3, "shift_eV": "the zero", "O 1s binding energy from the valence edge of Si, eV": {"HSE06": 529.99, "r²SCAN": 530.26, "PBEsol": 530.58}, "standard_deviation_of_their_initial_state_shifts_in_PBEsol_eV": 0.27, "slope_of_the_layer's_initial_state_shifts_along_z_in_PBEsol_eV_per_nm": 0.28, "part of the line that is screening by the other layers, in the continuum model, eV": -0.06}], "the_same_atoms_in_the_clean_stack": [{"atom": "O144", "place": "3.3 Å into the amorphous HfO₂ from interface 1", "bonds_angstrom": {"Hf138": 2.034, "Hf171": 2.113, "Hf182": 2.318}, "bond_angles_degrees": [99, 103, 112], "iao_charge": -0.81, "O 1s shift, eV": {"HSE06": -0.74, "r²SCAN": -0.73, "PBEsol": -0.71}, "parts_of_PBEsol's_shift_eV": {"initial_state": -0.55, "final_state": -0.16}}, {"atom": "Hf138", "place": "3.0 Å into the amorphous HfO₂ from interface 1", "bonds_angstrom": {"O144": 2.034, "O177": 2.043, "O200": 2.047, "O226": 2.16, "O214": 2.242, "O189": 2.354, "O109": 2.679, "O105": 2.811}, "iao_charge": 1.54, "Hf 4f shift, eV": {"HSE06": 0.01, "r²SCAN": -0.01, "PBEsol": -0.04}, "parts_of_PBEsol's_shift_eV": {"initial_state": 0.07, "final_state": -0.11}}], "with_the_defect": [{"charge": "+1", "net_spin_moment_mu_B": 0, "Fermi levels at which our DFT code's HSE06 has it lowest of the charges that stayed at the defect, in eV over the valence edge of Si where that layer comes nearest, in a gap of 1.13 eV": [0.0, 1.13], "place": "2.2 Å into the amorphous HfO₂ from interface 1", "new_bonds_angstrom": {"O144–H238": 0.97}, "atoms_with_a_hole": [{"atom": "O144", "which": "bonded to the added H", "place": "2.9 Å into the amorphous HfO₂ from interface 1", "bonds_angstrom": {"H238": 0.965, "Hf138": 2.126, "Hf182": 2.362, "Hf171": 2.644}, "iao_charge": -0.78, "O 1s shift, eV": {"HSE06": 1.78, "r²SCAN": 1.78, "PBEsol": 1.57}, "parts_of_PBEsol's_shift_eV": {"initial_state": 1.03, "final_state": 0.54}, "change_eV": {"HSE06": 2.52, "r²SCAN": 2.51, "PBEsol": 2.28}, "parts_of_PBEsol's_change_eV": {"initial_state": 1.59, "final_state": 0.69}, "size_check_eV": 0.03}, {"atom": "Hf138", "which": "2.8 Å from the defect's centre", "place": "2.9 Å into the amorphous HfO₂ from interface 1", "bonds_angstrom": {"O177": 2.003, "O200": 2.068, "O226": 2.102, "O144": 2.126, "O214": 2.277, "O189": 2.347, "O109": 2.559, "O105": 2.732}, "iao_charge": 1.56, "Hf 4f shift, eV": {"HSE06": 0.58, "r²SCAN": 0.55}, "change_eV": {"HSE06": 0.57, "r²SCAN": 0.56}, "size_check_eV": -0.05}], "near_atoms_angstrom": {"H238": [0.0, 0.0, 0.0], "O144": [0.73, -0.06, 0.63], "O110": [-1.73, 0.56, -1.14], "O149": [-1.38, 0.39, 2.02], "Hf146": [-2.68, 0.05, 0.55], "Hf138": [2.11, -1.68, 0.66], "O109": [0.52, -2.46, -1.18], "Hf182": [1.54, 1.9, 1.67], "O227": [-2.2, -1.97, 0.3], "O105": [2.23, -0.84, -1.93], "Hf171": [-0.16, -1.07, 2.91], "O189": [0.2, -2.73, 1.53], "Si99": [-1.47, 1.01, -2.7], "O214": [2.93, 0.25, 1.57], "Si98": [1.09, -1.88, -2.61], "Hf141": [-0.88, -3.41, -0.06], "O210": [-0.32, 2.84, 2.06]}, "PBEsol's initial-state changes of the near atoms' lines, with no hole, eV": {"O144 1s": 1.59, "O110 1s": 0.43, "O149 1s": 0.31, "Hf146 4f": 0.24, "Hf138 4f": 0.5, "O109 1s": 0.26, "Hf182 4f": 0.1, "O227 1s": 0.19, "O105 1s": 0.12, "Hf171 4f": 0.46, "O189 1s": 0.2, "Si99 2p": 0.24, "O214 1s": 0.18, "Si98 2p": 0.15, "Hf141 4f": 0.22, "O210 1s": 0.22}}], "agreement_of_the_functionals_on_the_changes": {"margin": 0.1, "all methods": {"on_each_atom's_sign": {"agree": 2, "disagree": 0}, "on_each_pair's_order": {"agree": 1, "disagree": 0}}, "r²SCAN against HSE06": {"on_each_atom's_sign": {"agree": 2, "disagree": 0}, "on_each_pair's_order": {"agree": 1, "disagree": 0}, "mean_difference": -0.01, "mean_absolute_difference_as_percent_of_the_mean_size": 0.6, "mean_absolute_difference_in_changes_between_atoms_as_percent_of_their_mean_size": 0.0}}, "median minutes for one hole on 32 CPUs, with each functional starting from the last one's orbitals": {"PBEsol": 6.4, "r²SCAN": 6.9, "HSE06": 34.3}, "run_times": ["single points of the ground state in VASP, in PBEsol, then r²SCAN, then HSE06, 2 runs (237 to 238 atoms): 3,197 to 3,259 s each on 32 vCPUs (AMD EPYC).", "single points with a core hole in VASP, in PBEsol, then r²SCAN, then HSE06, 10 runs (237 to 238 atoms): 2,179 to 6,707 s each on 32 vCPUs (AMD EPYC, Intel Xeon).", "single points with a core hole and no empty bands in VASP, from PBEsol's ground state, in PBEsol, then r²SCAN, 3 runs (237 to 238 atoms): 1,049 to 1,815 s each on 32 vCPUs (AMD EPYC)."]}